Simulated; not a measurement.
{"formula": "ScPt5", "space_group": "C2/m", "property": "optical response and colour of a metal", "method": {"name": "r²SCAN", "program": "dft", "known_error": "In our tests on 21 metals, its reflectance near 633 nm missed the measured one by 4 percentage points in the median, but by 19 to 28 in copper, TiN and AuAl₂, and in an earlier test by 38 in VN."}, "notes": ["The spectrum is that of independent particles, without local fields or spin–orbit coupling. The free electrons' damping isn't calculated, but taken as 0.1 eV. The transitions between bands are smeared by 0.1 eV, and their lifetimes, which would smooth peaks and dips, are left out.", "A reflectance is a flat surface's at normal incidence, and the colour is that of its mirror reflection in daylight. They and ε are means over polarisations. The film is free-standing and has that mean ε, and the sunlight is AM1.5G. The sphere is far smaller than the wavelength, and a value for a range is a mean over photon energy.", "The lowest plasmon is taken as the first energy at which ε₁ rises through zero with an ε₂ under 2, or under 5 if that zero is sharp. The strongest peak of energy loss can lie far higher. Over 8 eV ε₁ often grazes zero, so the plasmon can be many eV wide, and another zero could have counted. Its energy hasn't been tested against measurement."], "caution": "The crystal's structure or ground state is in some doubt; see the notes after the results.", "structure": {"cell": {"a": 8.915, "b": 3.976, "c": 5.583, "beta": 108.02}, "sites": [["Sc", "2a", 0, 0, 0], ["Pt", "2c", 0, 0, 0.5], ["Pt", "4i", 0.3326, 0, 0.1719], ["Pt", "4i", 0.3366, 0, 0.6726]], "relaxed_in": "r²SCAN", "starting_structure": "a calculated one from the Alexandria database"}, "values": {"unscreened_plasma_energy_of_free_electrons_eV": 3.97, "least_unscreened_plasma_energy_over_polarisations_eV": 3.39, "polarisation_of_plasmon_and_onset": "in the direction in which the crystal conducts best", "lowest_plasmon_eV": 11.84, "interband_onset_eV": null, "reflectance_percent": {"450 nm": 58, "550 nm": 59, "633 nm": 60, "650 nm": 61}, "permittivity_at_633_nm": {"ε1": -2.8, "ε2": 24}, "interband_ε2": {"0.5 eV": 114, "0.75 eV": 65, "1 eV": 47, "1.25 eV": 37, "1.5 eV": 33, "2 eV": 24, "3 eV": 19, "5 eV": 8.2}, "plasmonic_quality_−ε1/ε2_at_633_nm": 0.12, "colour_CIELAB": {"L*": 81, "a*": 0, "b*": 0, "C*": 1}, "sunlight_absorbed_by_an_opaque_piece_percent": 35, "daylight_through_a_10_nm_film_percent": 17, "width_of_hyperbolic_range_eV": 0.0, "absorption_of_a_small_sphere_in_water_um2_per_um3": {"400 to 700 nm": 12, "700 to 1350 nm": 4.0}, "mean_interband_ε2_from_800_to_2500_nm": 53}, "ground_state": {"method": "r²SCAN", "program": "dft", "energy_above_hull_meV_per_atom": 51, "magnetic_order": "none"}, "notes_on_the_results": {"notes": ["The free electrons' plasma energy is 3.97 eV (4.5 along c, 3.9 along b and 3.4 perpendicular to the bc plane). The plasmon is given for light polarised in the direction in which the crystal conducts best. That polarisation's ε₁ first rises through zero at 2.27 eV, but with an ε₂ of 21 that is too damped to count as a plasmon. The lowest zero that is sharp, or has little loss, is the plasmon at 11.84 eV.", "For light polarised in the direction in which the crystal conducts best, the ε₂ of the transitions between bands is already over 1 at 0.3 eV, the lowest energy that is looked at, so no onset is given. A clear window, in which it stays under 1 just above the plasmon, is looked for only where the plasmon lies under 5 eV.", "At 633 nm, by axis, ε is −8.2 + 22i at 21° from a, −4.5 + 25i along b and 4.2 + 26i at 39° from c. Depending on the polarisation, the reflectance runs from 56 to 62%, a contrast of 6 points.", "The absorption of a small sphere of it in water has no strong, clear peak between 0.5 and 5 eV, but rises to 65 μm² per μm³ by 5 eV. The sphere's plasmon needs ε₁ near −3.5 and a small ε₂.", "From 1.51 eV to 2.48 eV, ε₁ is negative for one polarisation and positive for another. But to count as hyperbolic it has to be larger in size than ε₂ in both, and no such range is 0.05 eV wide. Within that stretch it comes nearest at 2.04 eV, where ε is −6.2 + 21i at 24° from a and 4.6 + 27i at 42° from c.", "The remaining notes are on the crystal's structure and ground state.", "Another structure of this formula, one from Alexandria in space group Cmmm, lies 45 meV per atom below the crystal."]}, "run_times": {"this_property": ["r²SCAN single point with independent-particle optics (6 atoms, 648 k-points, 324-point k-mesh for the optics, 111 bands, k·p interpolation between the k-points): 1.9 min on 4 vCPUs (Intel Xeon)."]}}